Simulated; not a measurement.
{"formula": "Rb2Sc4O7", "space_group": "P-31m", "property": "band gap under pressure", "method": {"name": "r²SCAN, from cells of slightly less and more volume with the shape and atoms relaxed, at 0 K", "program": "dft", "known_error": "In our tests of r²SCAN on nine mostly stiff crystals without moments, the gap's dE/d ln V was on average 1.0 eV from the measured one and its dE/dP 7 meV per GPa, though a soft crystal's error per GPa can be many times that."}, "notes": ["The remaining notes are on the crystal's structure and ground state.", "The gap in r²SCAN is typically 20 to 30% too narrow, by our tests."], "structure": {"cell": {"a": 5.51, "c": 7.219}, "sites": [["Rb", "2c", "1/3", "2/3", 0], ["Sc", "2d", "1/3", "2/3", 0.5], ["Sc", "2e", 0, 0, 0.2717], ["O", "1a", 0, 0, 0], ["O", "6k", 0.352, 0, 0.3389]], "relaxed_in": "r²SCAN", "starting_structure": "a calculated one from the Open Quantum Materials Database"}, "values": {"gap_slope_with_pressure_meV_per_GPa": 18.4, "gap_slope_with_log_volume_eV": -1.98, "least_direct_gap_slope_with_log_volume_eV": -2.24, "hydrostatic_bulk_modulus_GPa": 107}, "ground_state": {"method": "r²SCAN", "program": "dft", "energy_above_hull_meV_per_atom": 31, "band_gap_eV": 4.83, "magnetic_order": "none"}, "notes_on_the_results": {"notes": ["With 2% less and more volume (steps of 0.02 in ln V), and the shape and atoms relaxed, the pressure changes by +2.24 and −2.06 GPa, which is a bulk modulus of 107 GPa. Each 1% of volume changes a by 0.29% and c by 0.41%.", "The r²SCAN gap changes by +38 meV when squeezed and by −41 meV when stretched, so dE/d ln V is −1.98 eV and dE/dP is 18.4 meV per GPa.", "The least direct gap changes by +43 meV when squeezed and by −47 meV when stretched, so its dE/d ln V is −2.24 eV and its dE/dP is 20.8 meV per GPa."]}, "run_times": {"this_property": ["r²SCAN relaxation in a fixed cell, 5 runs (13 atoms, 245 k-points): from 7 s (1 step) to 20 s (4 steps) on 16 vCPUs (Intel Xeon), summing to 58 s.", "r²SCAN single point with band energies, 3 runs (13 atoms, bands at 35 k-points): from 14 s to 22 s (both of those: 4×4×4 k-mesh) on 4 vCPUs (Intel Xeon), summing to 58 s.", "Together these used 19 vCPU-minutes."]}}